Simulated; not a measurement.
{"step": "MoO2Cl2* + Si* → MoO2Cl* + SiCl*", "covered_by": "O*, 16 in the cell, or 11.8 a nm²", "face": "Mo₃Si(110)", "about": "Part of a network of reactions for the thermal atomic layer deposition of Mo3Si on itself. The slab was cut from the crystal at rev-vdW-DF2's lattice (a = 4.891 Å), and is 6.7 Å thick, with its lowest 44% of atoms held and Si outermost. In rev-vdW-DF2 it had the lowest surface energy of 15 endings of 5 low-index faces that aren't polar, each in its smallest cell, at chemical potentials midway between those of the film's equilibria with its two neighbouring solids. In rev-vdW-DF2's tests of this slab with Cl, CO and an adatom, a finer k-mesh than the energies' moved an energy of adsorption by up to 0.008 eV (0.5%), a wider cell (where the site was the same) by 0.005 eV (0.3%), and more held layers by 0.05 eV (3.1%), where the percentages are of those energies' mean size.", "method": "Plane-wave PAW DFT in our DFT code. rev-vdW-DF2 made the structures and vibrations, from starts that learned potentials proposed, and r²SCAN+rVV10, optB88-vdW and RPBE are single points on those structures. optB88-vdW is close kin to rev-vdW-DF2, so their agreement shows little. RPBE has no dispersion, so it binds large fragments too weakly, to the slab and to each other. A star marks what is adsorbed. Energies are electronic, with no zero-point energy unless they say so. PET-MAD ran with D3 dispersion. The slab is Mo48Si24, with its lowest 32 atoms held, in a cell of 1.35 nm² by 22.5 Å, with a dipole correction. Its k-mesh is 2×2 shifted for structures and 3×3 shifted for energies, which are extrapolated from a Gaussian smearing of 0.2 eV. Each energy had a search for lower electronic states. rev-vdW-DF2's also tested for a magnet, and the other methods have spin only where it found one. In a bond or a structure the slab's atoms are marked (s) and the layer's (l), and z is from the slab's highest atom under the layer alone. Atoms count as bonded within 1.22 times the sum of their covalent radii plus 0.1 Å, and hollows of different stacking aren't told apart. Wavenumbers are with the slab held still, so by the reduced mass the stretch of a bond to one of its atoms is too low, by up to about half where that atom is much the lighter. The layer is held still too, so the stretch of a heavy atom's bond to one of its light atoms can be several times too low. The layer's copies are spectators, and whatever the equation names is added to them. Every structure has that same count, which stay whole on the slab but are arranged anew, and its energy is taken against the layer alone, as its own search arranged it, which needn't be the lowest way. What is added can squeeze the spectators into the rest of a small cell, which can cost more than on a wide face at this coverage. Only a metal atom that is added, bare or in a complex, may bond to spectators, and not if one of its ligands is their like. Any other bond to one counts as another species, and so as another step. Whether such a layer would form, or last at a process's temperature, isn't tested here. Each reactant and product is at its lowest found, in a cell of its own with the whole layer. But MoO2Cl2* was sought by landing the free molecule, so a lower form may lie behind a barrier. A path may pass through such a form, and the values still count from the given one.", "the_layer_alone_in_rev-vdW-DF2": {"copies_by_their_bonds": {"O to 2 Mo and 1 Si": 14, "O to 2 Si": 2}, "it_rebuilds_the_face": "It moves atoms of the slab by up to about 1.1 Å."}, "search": "The learned potential PET-MAD began 18 scans and 40 guesses with the bonds half made, tried tops in 112 further arrangements of the spectators, and refined the lowest. DFT tried 1 of its lowest paths, and a lower one may exist. Moves between sites, of the spectators too, are taken to be faster than the step.", "known_errors": ["Against 15 barriers of small molecules on Ru, Rh, Ir and NiAl, derived from measurements (three are those of functionals that match molecular beams, one of them RPBE), the mean absolute error was 0.41 eV (46% of the mean size) in rev-vdW-DF2, 0.50 (55%) in r²SCAN+rVV10, 0.35 (39%) in optB88-vdW and 0.16 (18%) in RPBE. On average rev-vdW-DF2 put the 7 from the gas 0.56 eV (77%) too low, the 5 splittings on the surface 0.29 eV (31%) too low and the 3 recombinations 0.28 eV (22%) too high. In rev-vdW-DF2, 29 differences between them of over 0.2 eV (0.87 on average) were 58% off, and 86% had the right sign. So rev-vdW-DF2 missed our pass mark (0.2 eV and 25%, with differences under 50% off and 85% right in sign). RPBE met it. Trends between faces are barely tested. No measured case had a halogen, a precursor or a large ligand, or was on Mo or a silicide.", "In all 26 whole reactions that were checked against tabulated enthalpies (of metal halides, carbonyls and RuO₄), all four methods put the way from the gaseous precursor to the film too far uphill, by a mean 1.6 to 1.9 eV a molecule (47% to 57% of the mean size). Their spread doesn't show this error, and how it's shared among the steps is unknown.", "That check is of clean faces. Among spectators only two values were checked, water's binding among O on Ru and CO's barrier to burning among O on Rh (with 0.44 of a layer, against the measured 0.5), and the mean absolute error was 0.18 eV (20% of the mean size) in rev-vdW-DF2, 0.33 (37%) in r²SCAN+rVV10, 0.18 (21%) in optB88-vdW and 0.27 (30%) in RPBE. These are too few for a pass.", "A lower arrangement may exist. A fragment that is no step's reactant has seldom had such a start.", "Of 161 random states and tops on covered faces, a search twice as long from another seed found one lower by over 0.1 eV for 29 (18%), by 1.12 eV at most, and only a higher one for 25. It found one for 1 of the 2 that had none.", "In 14 random cases with no spin in the narrower cells, VASP's r²SCAN+rVV10 gave the saddles' heights over their two ends within 0.008 eV of this program's on average (1.0% of their mean size), and 0.04 eV at worst."], "outcome": "The top is a saddle that was converged on DFT's forces, with a negative curvature along its mode. DFT relaxations from its two sides gave the structures before and after it. Those could stop at 0.05 eV/Å, so either may be a shelf and no true minimum.", "top_above_the_reactants_eV": {"covered": {"rev-vdW-DF2": 3.57, "r²SCAN+rVV10": 4.04, "optB88-vdW": 3.69, "RPBE": 4.15, "range": "0.58 eV, 15% of their mean size (0.47 eV without RPBE)"}, "clean": {"rev-vdW-DF2": 0.83, "r²SCAN+rVV10": 0.79, "optB88-vdW": 0.82, "RPBE": 0.68}}, "top_above_the_products_eV": {"covered": {"rev-vdW-DF2": 4.59, "r²SCAN+rVV10": 5.33, "optB88-vdW": 4.56, "RPBE": 5.19, "range": "0.77 eV, 16% of their mean size (0.77 eV without RPBE)"}, "clean": {"rev-vdW-DF2": 0.82, "r²SCAN+rVV10": 0.86, "optB88-vdW": 0.87, "RPBE": 1.39}}, "reaction_energy_eV": {"covered": {"rev-vdW-DF2": -1.02, "r²SCAN+rVV10": -1.28, "optB88-vdW": -0.87, "RPBE": -1.04, "range": "0.41 eV, 39% of their mean size (0.41 eV without RPBE)", "signs": "agree"}, "clean": {"rev-vdW-DF2": 0.01, "r²SCAN+rVV10": -0.08, "optB88-vdW": -0.04, "RPBE": -0.71}}, "rise_of_the_top_from_the_clean_face_eV": {"rev-vdW-DF2": 5.1, "r²SCAN+rVV10": 5.18, "optB88-vdW": 5.02, "RPBE": 5.82, "range": "0.80 eV, 15% of their mean size (0.16 eV without RPBE)", "signs": "agree"}, "rates": {"about": "By transition-state theory, at kT/h over the highest in free energy of the top and the two sides, with no tunnelling, diffusion or count of equivalent paths. Where two fragments meet, a constant is per site, and is to be multiplied by both coverages. The adsorbate's atoms vibrate harmonically on a rigid slab, with imaginary modes and those under 50 cm⁻¹ raised to that, which understates the entropy of what is loosely bound. They leave out the layer's own vibrations and the entropy of its arrangements.", "°C": [200, 300, 400], "forward": {"rev-vdW-DF2_zero_point_change_to_the_top_eV": -0.03, "rev-vdW-DF2_prefactor_over_the_top_at_300_°C_per_s": "1.2e+13", "log10_rate_constant_per_s": {"rev-vdW-DF2": [-24.7, -18.1, -13.4], "r²SCAN+rVV10": [-29.7, -22.2, -16.9], "optB88-vdW": [-26.0, -19.1, -14.3], "RPBE": [-30.9, -23.2, -17.8], "range": [6.2, 5.1, 4.4], "range_without_RPBE": [5.0, 4.1, 3.5]}}, "backward": {"rev-vdW-DF2_zero_point_change_to_the_top_eV": -0.04, "rev-vdW-DF2_prefactor_over_the_top_at_300_°C_per_s": "7.7e+12", "log10_rate_constant_per_s": {"rev-vdW-DF2": [-35.7, -27.1, -21.1], "r²SCAN+rVV10": [-43.5, -33.6, -26.7], "optB88-vdW": [-35.4, -26.9, -20.9], "RPBE": [-42.1, -32.4, -25.6], "range": [8.1, 6.7, 5.8], "range_without_RPBE": [8.1, 6.7, 5.8]}}}, "in_rev-vdW-DF2": {"apart": {"MoO2Cl2*": "Mo to 1 Mo and 2 Si; Cl to 1 Si; O to 1 Mo and 1 Si", "Si*": "Si to 3 Mo and 3 Si", "MoO2Cl*": "Mo to 3 Mo and 3 Si; O to 1 Mo and 1 Si; O to 1 Si", "SiCl*": "Si to 3 Mo and 3 Si"}, "along_the_path": {"before": {"eV_against_the_top_on_the_structures_mesh": -0.16, "parting_Mo1–Cl2_Å": 2.39, "forming_Cl2–Si6_Å": 3.79, "bonded": "Mo to 1 Mo and 2 Si; Cl to 1 Mo and 1 Si; O to 1 Mo and 1 Si; Si to 2 Mo and 2 Si"}, "top": {"eV_against_the_top_on_the_structures_mesh": 0.0, "parting_Mo1–Cl2_Å": 2.68, "forming_Cl2–Si6_Å": 2.58, "bonded": "Mo to 1 Mo and 2 Si; Cl to 1 Mo and 1 Si; O to 1 Mo and 1 Si; Si to 1 Mo and 2 Si"}, "after": {"eV_against_the_top_on_the_structures_mesh": -0.68, "parting_Mo1–Cl2_Å": 4.53, "forming_Cl2–Si6_Å": 2.08, "bonded": "Mo to 1 Mo and 1 Si; O to 1 Mo and 1 Si; Si to 1 Mo and 2 Si"}}, "at_the_top": {"bonds_to_the_slab_Å": {"Mo1–Si(s)": [2.53, 2.87], "Mo1–Mo(s)": [3.03], "Cl3–Si(s)": [2.5], "Cl3–Mo(s)": [2.83], "O5–Si(s)": [1.65], "O5–Mo(s)": [2.13], "Si6–Si(s)": [2.41, 2.44], "Si6–Mo(s)": [2.79]}, "own_bonds_Å": {"Mo1–Cl2": 2.68, "Mo1–Cl3": 2.51, "Mo1–O4": 1.68, "Mo1–O5": 1.95, "Cl2–Si6": 2.58}, "bader_charge_e": -0.91, "bader_charges_e": {"Mo1": 1.69, "Cl2": -0.53, "Cl3": -0.49, "O4": -0.67, "O5": -1.36, "Si6": 0.46}, "work_function_eV": {"the_layer_alone": 5.89, "with_it": 5.81}, "wavenumbers_cm-1": "103i 65 110 118 134 144 151 158 176 207 210 240 247 255 324 413 824 973", "to_the_nearest_spectators_Å": ["O5–O(l) 2.53", "Si6–O(l) 2.66", "Cl3–O(l) 2.81"], "structure_Å": "Mo1 0.00 0.00 1.18; Cl2 2.50 -0.07 2.15; Cl3 0.48 2.43 1.60; O4 -1.01 -0.21 2.50; O5 0.58 -1.75 0.54; Si6 4.88 0.62 1.40; Mo(s) -0.75 -1.81 -1.12; Si(s) 1.50 1.72 -0.56; Si(s) -1.98 0.34 -0.36; Mo(s) 0.39 3.95 -0.79; Si(s) 1.51 -2.95 -0.11; Mo(s) 4.12 0.83 -1.28; Si(s) 5.77 -0.80 -0.34; Si(s) 5.55 2.49 -0.03; O(l) 0.90 -4.26 0.66; O(l) 3.01 2.02 0.11; O(l) -1.50 3.04 -0.30"}}, "doubts": ["Some of these results are doubtful; see the notes after them."], "notes_on_the_results": {"doubts": ["MoO2Cl2*, with the layer, moves an atom of the slab by about 1.28 Å, so it doesn't simply lie on the face as that was cut.", "On PET-MAD 14 of 112 starts of MoO2Cl2* broke up, so it may split where it reaches the slab, as most of those starts put it in a ready hole in the layer. Its state is only the lowest that stayed whole.", "On PET-MAD 12 of 112 starts of MoO2Cl2* on the clean face broke up, so it may split as it lands. Its state is only the lowest that stayed whole.", "Si*, with the layer, moves an atom of the slab by about 1.08 Å, so it doesn't simply lie on the face as that was cut.", "MoO2Cl*, with the layer, moves an atom of the slab by about 1.07 Å, so it doesn't simply lie on the face as that was cut.", "SiCl*, with the layer, moves an atom of the slab by about 1.11 Å, so it doesn't simply lie on the face as that was cut.", "In rev-vdW-DF2 1 of 6 starts of SiCl* didn't stay as they were. The lowest of those bonded to a spectator, or changed or pushed off one, 0.64 eV below the given state, which may be short-lived.", "The top, with the layer, moves an atom of the slab by about 1.16 Å, so it doesn't simply lie on the face as that was cut."]}, "run_times": ["a search for a fragment's layers with the learned potential PET-MAD (104 atoms): 3,660 s on 16 vCPUs (AMD EPYC).", "anneals by molecular dynamics, and relaxations with a learned potential, and not DFT (88 atoms): 90 s on one shared H100.", "relaxations with a learned potential, and not DFT (88 atoms): 2 s on one shared H100.", "rev-vdW-DF2 relaxation of a slab in our DFT code, 5 runs (88 atoms): 62 to 128 s each on 16 vCPUs (AMD EPYC, Intel Xeon).", "rev-vdW-DF2 single point on a slab in our DFT code, with a search for lower electronic states, 3 runs (88 to 94 atoms): 33 to 522 s each on 16 vCPUs (AMD EPYC, Intel Xeon).", "a search for a fragment's poses with the learned potential PET-MAD (77 atoms): 791 s on 16 vCPUs (AMD EPYC).", "a search for a step's saddles with the learned potential PET-MAD, 2 runs (78 to 94 atoms): 1,271 to 2,042 s each on 16 vCPUs (AMD EPYC, Intel Xeon).", "a search for a fragment's poses among spectators with the learned potential PET-MAD (93 atoms): 1,822 s on 16 vCPUs (Intel Xeon).", "rev-vdW-DF2 search for a saddle and its ends in our DFT code, with the learned potential PET-MAD choosing the steps (94 atoms): 646 s on 16 vCPUs (Intel Xeon).", "r²SCAN+rVV10 single point on a slab in our DFT code, with a search for lower electronic states, 2 runs (88 to 94 atoms): 220 to 423 s each on 16 vCPUs (AMD EPYC, Intel Xeon).", "optB88-vdW single point on a slab in our DFT code, with a search for lower electronic states, 2 runs (88 to 94 atoms): 63 to 89 s each on 16 vCPUs (AMD EPYC).", "RPBE single point on a slab in our DFT code, with a search for lower electronic states, 2 runs (88 to 94 atoms): 64 to 70 s each on 16 vCPUs (AMD EPYC, Intel Xeon).", "rev-vdW-DF2 force constants of an adsorbate by finite differences in our DFT code (94 atoms): 805 s on 16 vCPUs (Intel Xeon)."]}